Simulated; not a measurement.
{"formula": "K2Ca3Si3O10", "space_group": "P-1", "property": "refractive index and optical absorption", "method": {"name": "r²SCAN by independent particles, moved to HSE06's gap, without excitons, local fields, phonons or spin–orbit coupling", "program": "dft", "known_error": "In our tests on 54 crystals with direct gaps over 1.2 eV, it missed the refractive index measured below the gap by 3% on average, while Abbe numbers were about a quarter too high, and absorption near the edge was often only half the measured."}, "notes": ["The remaining notes are on the crystal's structure and ground state.", "The gap in r²SCAN is typically 20 to 30% too narrow, by our tests."], "structure": {"cell": {"a": 5.665, "b": 7.389, "c": 11.895, "alpha": 85.73, "beta": 80.53, "gamma": 88.41}, "sites": [["K", "2i", 0.1687, 0.4411, 0.3507], ["K", "2i", 0.2788, 0.5401, 0.8749], ["Ca", "2i", 0.1727, 0.9713, 0.3609], ["Ca", "2i", 0.2093, 0.7447, 0.1251], ["Ca", "2i", 0.2695, 0.004, 0.8427], ["Si", "2i", 0.2469, 0.2292, 0.0796], ["Si", "2i", 0.3406, 0.3129, 0.6498], ["Si", "2i", 0.362, 0.7548, 0.59], ["O", "2i", 0.0812, 0.2386, 0.7042], ["O", "2i", 0.1069, 0.2165, 0.9697], ["O", "2i", 0.1199, 0.8316, 0.5499], ["O", "2i", 0.1295, 0.07, 0.1751], ["O", "2i", 0.2124, 0.4333, 0.125], ["O", "2i", 0.3248, 0.5369, 0.6355], ["O", "2i", 0.4198, 0.2454, 0.5208], ["O", "2i", 0.4641, 0.7503, 0.2693], ["O", "2i", 0.4665, 0.8113, 0.9604], ["O", "2i", 0.4646, 0.8536, 0.6863]], "relaxed_in": "r²SCAN", "starting_structure": "a calculated one from the Materials Project"}, "values": {"refractive_index_at_long_wavelengths": 1.64, "electronic_permittivity": 2.68, "refractive_index_at_589_nm": 1.65, "refractive_index_at_589_nm_by_polarisation": {"at 25° from b": 1.65, "at 26° from c": 1.65, "at 30° from a": 1.66}, "birefringence_at_long_wavelengths": 0.01, "birefringence_at_589_nm": 0.01, "abbe_number": 65, "onset_of_direct_absorption_at_1_per_μm_eV": 6.87, "onset_above_band_gap_eV": 1.01, "onset_of_direct_absorption_at_10_per_μm_eV": 7.81, "direct_absorption_at_589_nm_per_μm": 0, "efficiency_of_an_ideal_solar_cell_0.5_μm_thick_by_direct_absorption_percent": 0.0}, "ground_state": {"method": "r²SCAN", "program": "dft", "energy_above_hull_meV_per_atom": 0, "magnetic_order": "none"}, "notes_on_the_results": {"notes": ["Every transition is moved up by 1.03 eV, which makes the least direct gap 6.02 eV, as in HSE06. The band gap in HSE06 is 5.85 eV, and without phonons nothing is absorbed between the two.", "The transition across r²SCAN's least direct gap, at Γ, is weak: its Kane energy 2|p|²/m is 0.03 eV, as a mean over polarisations. The first transition at that point whose mean Kane energy is 1 eV or more lies 1.05 eV higher.", "Direct absorption that is under 1 per μm, but can still matter in a thick piece, begins at the least direct gap of 6.02 eV.", "Some polarisation reaches 1 per μm at 6.78 eV, and at 7.07 eV all of them do, a spread of 0.29 eV. The first polarisation lies at 26° from c and the last at 35° from a, 82° apart.", "Up to 13 eV, the mean ε₂, smoothed by 0.1 eV, has a peak of 3.3 at 10.9 eV.", "The onsets share the error of HSE06's gap. In our tests on crystals other than halides to which it gave 4 to 6 eV, HSE06 missed 14 measured band gaps by 0.4 eV on average, nearly always too narrow, and 28 edges of absorption by as much, either way."]}, "run_times": {"this_property": ["HSE06 single point with band energies (36 atoms, 12 k-points, bands at 4 k-points): 30 s on 16 vCPUs (AMD EPYC).", "r²SCAN single point with independent-particle optics (36 atoms, 36 k-points, 256 bands, k·p interpolation between the k-points): 51 s on 16 vCPUs (AMD EPYC).", "r²SCAN single point with independent-particle optics (36 atoms, 36 k-points, 1 k-point for the optics, 97 empty bands): 26 s on 16 vCPUs (AMD EPYC).", "Together these used 29 vCPU-minutes."]}}